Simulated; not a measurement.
{"formula": "C17H11Cl3N2O3", "space_group": "P-1", "property": "Bader charges", "method": {"name": "r²SCAN+rVV10, with Bader's analysis of the density", "program": "our DFT code", "known_error": "In our tests on over 100 crystals, our DFT code's and VASP's mean charges of an element differed by 0.01 e in the median, and by about 0.3 e at most, in perchlorates, where our DFT code's match a calculation with all the electrons."}, "notes": ["Sites are numbered by element in the order of the structure's list, and are given only where an element's atoms differ by 0.05 e or more.", "A Bader charge is not an oxidation state: in a salt it's usually smaller, and in an alloy it also counts how the atoms share the space.", "Our own script averages the atoms' charges, and gives any maximum of the density on a bond between two like atoms of a non-metal or metalloid to those atoms.", "The remaining notes are on the crystal's structure and ground state.", "In a crystal of molecules, the gap in r²SCAN+rVV10 was typically 35 to 45% narrower than by G₀W₀ in our tests."], "values": {"mean_charges_e": {"C": 0.3, "H": 0.15, "O": -1.19, "N": -1.29, "Cl": -0.2}, "charges_of_unlike_sites_e": {"C1": -0.01, "C2": -0.02, "C3": -0.03, "C4": 1.16, "C5": -0.03, "C6": -0.02, "C7": 1.04, "C8": -0.01, "C9": 0.47, "C10": 1.4, "C11": -0.03, "C12": -0.03, "C13": -0.01, "C14": -0.03, "C15": 0.87, "C16": -0.01, "C17": 0.35, "H1": 0.08, "H2": 0.07, "H3": 0.09, "H4": 0.08, "H5": 0.1, "H6": 0.08, "H7": 0.08, "H8": 0.13, "H9": 0.63, "H10": 0.24, "H11": 0.09, "O1": -1.16, "O2": -1.22, "O3": -1.18}, "mean_basin_volumes_Å3": {"C": 9.3, "H": 5.8, "O": 16.5, "N": 12.2, "Cl": 30.3}}, "structure": {"cell": {"a": 6.564, "b": 8.502, "c": 14.375, "alpha": 89.49, "beta": 94.26, "gamma": 100.55}, "sites": [["C", "2i", 0.0186, 0.0699, 0.3186], ["C", "2i", 0.0325, 0.5749, 0.8455], ["C", "2i", 0.0356, 0.5075, 0.2383], ["C", "2i", 0.0373, 0.3341, 0.6232], ["C", "2i", 0.0587, 0.769, 0.557], ["C", "2i", 0.0873, 0.3255, 0.1188], ["C", "2i", 0.0907, 0.3879, 0.7232], ["C", "2i", 0.1109, 0.8392, 0.6453], ["C", "2i", 0.1236, 0.2076, 0.4952], ["C", "2i", 0.197, 0.6786, 0.5162], ["C", "2i", 0.2034, 0.0504, 0.369], ["C", "2i", 0.2246, 0.4914, 0.2854], ["C", "2i", 0.2556, 0.1177, 0.4564], ["C", "2i", 0.2755, 0.3087, 0.1663], ["C", "2i", 0.3095, 0.591, 0.37], ["C", "2i", 0.3448, 0.3918, 0.2487], ["C", "2i", 0.4443, 0.8174, 0.1281], ["H", "2i", 0.0231, 0.9873, 0.7488], ["H", "2i", 0.0359, 0.2611, 0.054], ["H", "2i", 0.179, 0.5586, 0.8806], ["H", "2i", 0.2543, 0.8227, 0.6833], ["H", "2i", 0.304, 0.9787, 0.3398], ["H", "2i", 0.368, 0.2291, 0.1388], ["H", "2i", 0.3958, 0.102, 0.4971], ["H", "2i", 0.3974, 0.5243, 0.4183], ["H", "2i", 0.4173, 0.267, 0.6359], ["H", "2i", 0.4694, 0.7632, 0.1958], ["H", "2i", 0.4903, 0.3783, 0.286], ["O", "2i", 0.2374, 0.3451, 0.7666], ["O", "2i", 0.3522, 0.6424, 0.5569], ["O", "2i", 0.4342, 0.7349, 0.3436], ["N", "2i", 0.1428, 0.6363, 0.4219], ["N", "2i", 0.1709, 0.2658, 0.5845], ["Cl", "2i", 0.1935, 0.8695, 0.1214], ["Cl", "2i", 0.3609, 0.0087, 0.8795], ["Cl", "2i", 0.4617, 0.6783, 0.0399]], "relaxed_in": "r²SCAN+rVV10", "starting_structure": "a measured one from the Crystallography Open Database"}, "ground_state": {"method": "r²SCAN+rVV10", "program": "our DFT code", "energy_above_hull_meV_per_atom": 299, "magnetic_order": "none"}, "run_times": {"this_property": ["Our DFT code, r²SCAN+rVV10 single point with Bader charges (72 atoms, 60 k-points): 67 s on 16 vCPUs (Intel Xeon)."]}}